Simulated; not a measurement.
{"formula": "Kr", "space_group": "P6_3/mmc", "property": "effective masses", "method": {"name": "r²SCAN+rVV10 without spin–orbit coupling or phonons, as the bare bands' conductivity masses, averaged over each edge's carriers at 300 K", "program": "The DFT code and BoltzTraP2 26.3.1"}, "notes": ["A carrier's mass is the harmonic mean over directions.", "The distance to the next band is the least at one k-point, among the states within 0.1 eV of the edge.", "The remaining notes are on the crystal's structure and ground state.", "In a crystal of molecules, the gap in r²SCAN+rVV10 was typically 35 to 45% narrower than by G₀W₀ in our tests."], "caution": "Some of these results are doubtful; see the notes after them.", "values": {"electron_mass_mₑ": 0.45, "electron_density_of_states_mass_mₑ": 0.45, "effective_density_of_conduction_states_at_300_K_per_cm3": 7.6e+18, "conduction_bottom_at": "Γ", "distance_to_the_next_conduction_band_eV": 2.28, "hole_mass_mₑ": 5.1, "hole_masses_by_direction_mₑ": {"in the ab plane": 5.3, "along c": 4.8}, "hole_density_of_states_mass_mₑ": 10, "effective_density_of_valence_states_at_300_K_per_cm3": 8e+20, "valence_top_at": "Γ", "distance_to_the_next_valence_band_eV": 0.0}, "measured": ["Measured on Kr (solid, Fm-3m): electron mass 0.5 m_e (from Wannier series of methyl iodide impurity, impurity absorption spectra)."], "structure": {"cell": {"a": 3.944, "c": 6.439}, "sites": [["Kr", "2c", "1/3", "2/3", 0.25]], "relaxed_in": "r²SCAN+rVV10", "starting_structure": "a measured one from the Crystallography Open Database"}, "ground_state": {"method": "r²SCAN+rVV10", "program": "dft", "energy_above_hull_meV_per_atom": 0, "magnetic_order": "none"}, "notes_on_the_results": {"notes": ["Three bands meet at the valence top, to within 5 meV."], "on_the_method": {"known_error": "We have no test on crystals of molecules or on bands as narrow as its holes', whose masses depend strongly on the functional, and whose real carriers often hop as small polarons."}}, "run_times": {"this_property": ["r²SCAN+rVV10 single point with band energies, 5 runs (2 atoms, 144 k-points): from 4 s (bands at 50 k-points) to 7 s (bands at 320 k-points) on 4 vCPUs (Intel Xeon), summing to 30 s.", "BoltzTraP2, band interpolation and Boltzmann transport (2 atoms, 6 bands, 206 irreducible k-points): 9 s on 4 vCPUs (AMD EPYC).", "Together these used 2.6 vCPU-minutes."]}}